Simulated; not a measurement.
{"formula": "Cd2ZnSe2S", "space_group": "Cmc2_1", "property": "point defect", "of": {"defect": "S vacancy"}, "method": {"name": "HSE06 supercell at one k-point, with the atoms held where r²SCAN+rVV10 left them after a search in PBEsol, and corrected for its size", "program": "VASP 6.6.1, with our DFT code for the band gap and the permittivities, and pydefect 0.10.1 for the correction", "known_error": "Seven anion vacancies' levels were 0.5 eV from measured ones on average."}, "notes": ["Charges from +2 to 0 were calculated, in a supercell of 48 atoms whose images lie 9.8 Å apart. There, at one mean-value k-point, away from Γ, VASP relaxed seven defect structures with PBEsol, and then, with r²SCAN+rVV10, the best at each charge that the defect held. A relaxation stops, often at its first step in the second functional, once it is predicted to gain under 4 meV more in the first or 8 meV in the second, and that gain is counted. One that runs out of steps may have up to 50 meV left. The size correction (after Kumagai and Oba) uses a static permittivity of 9.2 to 9.8 by axis.", "The remaining notes are on the crystal's structure and ground state.", "The gap in r²SCAN+rVV10 is typically 20 to 30% too narrow, by our tests."], "caution": "Some of these results are doubtful; see the notes after them.", "values": {"host_band_gap_eV": 2.03, "stable_charges": [2, 0], "further_charges_may_be_stable": true, "transition_levels": [{"charges": "+2/0", "above_valence_band_eV": 1.03, "below_conduction_band_eV": 1.0}]}, "structure": {"cell": {"a": 12.505, "b": 7.166, "c": 6.708}, "sites": [["Cd", "8b", 0.1588, 0.1754, 0], ["Zn", "4a", 0, 0.3515, 0.4833], ["Se", "8b", 0.1557, 0.1793, 0.6059], ["S", "4a", 0, 0.3563, 0.1348]], "relaxed_in": "r²SCAN+rVV10", "starting_structure": "a calculated one from the Alexandria database"}, "ground_state": {"method": "r²SCAN+rVV10", "program": "our DFT code", "energy_above_hull_meV_per_atom": 22, "magnetic_order": "none"}, "notes_on_the_results": {"notes": ["VASP then ran HSE06 on three of the defect's structures and on the perfect cell, with the atoms held. Those are the states that were stable in r²SCAN or might become so, and the hybrid hasn't tested any other charge. The valence-band top is the perfect cell's highest level, moved by r²SCAN's step from its k-point to the true top, and the gap of 2.0 eV is HSE06's by our DFT code.", "As the Fermi level rises through the gap, the defect's charge goes from +2 to 0. (+2/0) lies 1.03 eV above the valence-band top and 1.00 eV below the conduction-band bottom. It takes more than one electron at once (negative U), and there the charge +1 lies 0.39 eV higher. No negative state was found to be stable in the gap.", "Counting from the valence-band top, the study from r²SCAN+rVV10's energies, in the same gap, has (+2/0) at 0.82 eV.", "At a charge of +2, its 2 nearest Zn (at first 2.33 Å away) move about 0.65 Å outwards, and its 2 nearest Cd (at first 2.54 Å away) move about 0.6 Å outwards. At a charge of 0, its 2 nearest Zn (at first 2.33 Å away) move by up to 0.7 Å outwards and 0.3 Å inwards, and its 2 nearest Cd (at first 2.54 Å away) move about 0.6 Å inwards.", "No run was made at a negative charge, since the search stops where PBEsol shows no level of the defect's own for more electrons, so such a state isn't ruled out."]}, "run_times": {"this_property": ["Our DFT code, r²SCAN single point, 2 runs (12 atoms): 9 s (36 k-points) and 20 s (128 k-points) on 4 vCPUs (AMD EPYC).", "Our DFT code, r²SCAN single point with band energies, 3 runs (12 atoms, 36 k-points): from 10 s (bands at 4 k-points) to 27 s (bands at 57 k-points) on 4 vCPUs (AMD EPYC), summing to 47 s.", "Our DFT code, HSE06 single point (12 atoms, 36 k-points): 69 s on 16 vCPUs (AMD EPYC).", "Our DFT code, r²SCAN single point with band energies (12 atoms, 64 k-points, bands at 4 k-points): 20 s on 4 vCPUs (AMD EPYC).", "Our DFT code, r²SCAN DFPT Γ-point phonons, permittivity and Born charges with their ground state (12 atoms, 72 k-points, 6×6×6 k-mesh for the density and further k-points of its own for the field's response): 2.7 min on 16 vCPUs (AMD EPYC).", "pydefect, finite-size charge corrections, 8 runs: 2 to 3 s each on 4 vCPUs (AMD EPYC), summing to 18 s.", "Its runs, timed or not, include those on the perfect crystal, and the semilocal search for the defect's structures."]}}